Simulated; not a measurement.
{"formula": "Cs2ReBr2Cl4", "space_group": "I4/mmm", "property": "a calculation that gave no result", "of": {"calculation": "magnetocrystalline anisotropy", "settings": {"functional": "r2SCAN", "self-consistent": false}}, "method": {"name": "magnetocrystalline anisotropy, for the crystal as relaxed in r²SCAN+rVV10", "program": "dft"}, "notes": ["The remaining notes are on the crystal's structure and ground state.", "Without a U, the gap in r²SCAN+rVV10 of a compound with moments on an open d shell can be several times too narrow.", "With spin–orbit coupling a gap in r²SCAN+rVV10 is usually too narrow, so it needn't be nearer the real one than the gap without.", "The magnetic orders were compared without spin–orbit coupling, which is strong on Re, and can change which is lowest.", "r²SCAN+rVV10 can choose the wrong magnetic order, or give one to a crystal that really has none."], "structure": {"cell": {"a": 7.41, "c": 10.063}, "sites": [["Cs", "4d", 0, 0.5, 0.25], ["Re", "2a", 0, 0, 0], ["Br", "4e", 0, 0, 0.2507], ["Cl", "8h", 0.226, 0.226, 0]], "relaxed_in": "r²SCAN+rVV10", "starting_structure": "a calculated one from the Alexandria database"}, "ground_state": {"method": "r²SCAN+rVV10", "program": "dft", "energy_above_hull_meV_per_atom": 2, "magnetic_order": "antiferromagnetic"}, "notes_on_the_results": {"notes": ["The anisotropy is not settled, since the spins' response to spin–orbit coupling could not be solved in second variation. Self-consistent runs, which don't need that response, weren't made."]}, "run_times": {"this_calculation": ["r²SCAN single point with force-theorem magnetic anisotropy, stopped by an error (18 atoms, 3×3×3 k-mesh, spin-polarised): 41 s on 16 vCPUs (Intel Xeon).", "r²SCAN single point (18 atoms, 3×3×3 k-mesh, spin-polarised): 57 s on 4 vCPUs (Intel Xeon).", "pymatgen, Ewald sums of magnetic dipoles: 2 s on 4 vCPUs (AMD EPYC).", "Together these used 15 vCPU-minutes."]}}